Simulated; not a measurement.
{"formula": "GdFeSi", "space_group": "P4/nmm", "property": "orbital make-up of the electronic states", "method": {"name": "r²SCAN, with Löwdin's projections of the states", "program": "our DFT code", "known_error": "In our tests on 61 crystals, our DFT code and VASP agreed within 0.05 eV on a centre and 1 point on a share nine times in ten, but another choice of orbitals often changes a share by 10 to 60% of itself, and typically moves a centre by 0.1 eV, or by 0.3 for an early metal's d and 0.7 for a metal's p."}, "notes": ["Our DFT code projects the states on free atoms' orbitals, made orthogonal by Löwdin's method, and our own script averages over energy, so counts and shares are approximate.", "A shell's centre is the mean energy of the middle 80% of its filled states, over all its element's atoms, and its marks are the means around their 10% and 90% points. Its count includes its share of the bonds, so a formally empty shell has one too.", "r²SCAN puts Gd's filled 4f states about 3 eV too high, and its empty ones too low.", "Energies are from the Fermi level, and states are counted down to −12 eV, or −17 for Gd 5d and Si 3p. A shell may have gaps between its marks, so its centre is a mean and needn't be a level. Weight in a distant band can pull a mark far out, and the centre too.", "Densities of states are of both spins, and are converged to about 5%, except beside narrow peaks and in dips. Those at the Fermi level are averaged over about 0.1 eV, so beside a steep edge they take in its tail.", "The rest of the states lies in shells that aren't named, such as most elements' outer s, or in no orbital, as between the atoms. Most metals' empty p shells aren't projected on, so their neighbours' counts and shares take in part of that weight.", "The d shell of Gd is wide enough to take in part of the neighbours' states, so its weight in the filled states and at the Fermi level can be too high.", "These states are calculated without spin–orbit coupling, which would split Gd 4f.", "The remaining notes are on the crystal's structure and ground state.", "r²SCAN puts the magnetic metals Cr, Fe and Co too low in energy beside many of their compounds, so one that has been made can seem unstable, most of all where that element is among its competing phases.", "r²SCAN can give a metal moments that are too large, or that the real one lacks, and can choose the wrong order."], "caution": "The crystal's structure or ground state is in some doubt; see the notes after the results.", "structure": {"origin_choice": 2, "cell": {"a": 3.863, "c": 7.421}, "sites": [["Gd", "2c", 0.25, 0.25, 0.3432], ["Fe", "2a", 0.75, 0.25, 0], ["Si", "2c", 0.25, 0.25, 0.8016]], "relaxed_in": "r²SCAN", "starting_structure": "a calculated one from the Open Quantum Materials Database"}, "values": {"filled_shells": {"Gd 5d": {"electrons_per_atom": 2.3, "centre_eV": -2.03, "lower_mark_eV": -6.3, "upper_mark_eV": -0.4}, "Gd 4f": {"electrons_per_atom": 7.0, "centre_eV": -5.0, "lower_mark_eV": -5.1, "upper_mark_eV": -4.9}, "Fe 3d": {"electrons_per_atom": 6.7, "centre_eV": -2.68, "lower_mark_eV": -4.4, "upper_mark_eV": -0.7}, "Si 3p": {"electrons_per_atom": 3.1, "centre_eV": -2.89, "lower_mark_eV": -4.8, "upper_mark_eV": -0.8}}, "states_at_the_fermi_level_per_eV_per_atom": 0.49, "mean_states_per_eV_per_atom_in_ranges_from_the_fermi_level": {"−1.5 to 0 eV": 0.84, "−0.3 to 0 eV": 0.59, "0 to 0.3 eV": 0.53, "0 to 1.5 eV": 0.77}, "shares_at_the_fermi_level_percent": {"Fe 3d": 43, "Gd 5d": 29, "Si 3p": 20, "Gd 4f": 2, "the rest": 7}, "states_at_the_fermi_level_per_eV_per_atom_of_its_element": {"Gd 5d": 0.42, "Gd 4f": 0.022, "Fe 3d": 0.63, "Si 3p": 0.29}}, "ground_state": {"method": "r²SCAN", "program": "our DFT code", "energy_above_hull_meV_per_atom": 44, "magnetic_order": "ferrimagnetic"}, "notes_on_the_results": {"notes": ["Within 1.5 eV of the Fermi level the density of states, per eV and atom and averaged over about 0.1 eV, is highest (1.34) at +1.05 eV. Within 1.5 eV of the Fermi level it is lowest (0.43) at +0.55 eV.", "The remaining notes are on the crystal's structure and ground state.", "Against the structure on which the magnetic orders were first compared, the lowest one's relaxation strains the crystal by up to 3.0% and shifts atoms by up to 0.05 Å."]}, "run_times": {"this_property": ["Our DFT code, r²SCAN single point with density of states (6 atoms, 405 k-points, 2,601-point k-mesh for the density of states, spin-polarised): 25 s on 16 vCPUs (AMD EPYC)."]}}